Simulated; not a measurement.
{"material": "amorphous Al₆₅Si₃₅ oxynitride with 37% N", "family": "silicate glasses and oxynitrides", "design": {"base": "Al", "second": "Si", "second_percent": 35, "third": null, "third_percent": 0, "fourth": null, "fourth_percent": 0, "nitrogen": 37}, "nominal_atomic_percent": {"Al": 26.93, "N": 21.67, "O": 36.9, "Si": 14.5}, "method": "One cell of this glass, which learned potentials quenched from the melt and DFT then relaxed. One cell's values scatter about the glass's. Springs kept the hot anions from pairing. So fast a quench leaves more disorder than a real glass has, and the composition may really crystallise or unmix. VASP then calculated the cells in r²SCAN+rVV10 at one k-point, without spin. A learned potential proposes how the ions follow a strain or a field, and directions in which it slides are pinned. That can leave one cell's modulus a fifth too high. The moduli are Voigt's averages, an upper bound. Neighbours are counted within 1.32 times the cation's usual distance to its three nearest anions, and their means are over the cations. The mean bond length averages each kind of bond's median. The formation energy is from the elements' crystals and molecules, with no correction. The electrons' responses are plain r²SCAN's. The spectrum is of independent electrons on a finer mesh, with the empty bands raised by HSE06's shift. Tauc's line is fitted where α is 30,000 to 200,000 per cm, and no gap is given where it ends well below the cells' lowest transitions. The index is at 633 nm, from ε∞ in a finite field, with that spectrum's dispersion.", "check_against_measurements": {"summary": "Against measurements on dense films and bulk glasses of oxides and oxynitrides, this method's mean error, and its root-mean-square error in a change, were: density 1% low and 5% (45 cases); Young's modulus 18% low and 21% (29 cases); index 1% high and 3% (34 cases); dielectric constant κ 3% low and 37% (76 cases); Tauc gap 13% low and 23% (31 cases, and 1 with no value). Over amorphous materials of all sorts, they were 1% high and 2% for 50 bond lengths, and 1% high and 13% for 53 coordination numbers. No formation energy or thermal conductivity was compared.", "properties": {"density": {"bar": "met", "least_change_taken_as_resolved": "12%"}, "Young's modulus": {"bar": "missed, with an error in a change of 21% (23% among films), against a bar of 11% and 64% for predicting no change", "least_change_taken_as_resolved": "26%"}, "refractive index": {"bar": "missed, with an error in a change of 4.1% among films, against a bar of 3.5% and 19% for predicting no change", "least_change_taken_as_resolved": "7%"}, "dielectric constant κ": {"bar": "missed, with an error in a change of 37% (45% among films), against a bar of 15% and 90% for predicting no change", "least_change_taken_as_resolved": "45%"}, "Tauc gap": {"bar": "missed, with an error in a change of 23%, against a bar of 9% and 39% for predicting no change", "least_change_taken_as_resolved": "26%"}, "mean bond length": {"bar": "missed, with an error in a change of 2.7% among films, against a bar of 2% and 22% for predicting no change", "least_change_taken_as_resolved": "4%"}, "mean coordination number": {"bar": "missed, with an error in a change of 13% (15% among films), against a bar of 10% and 69% for predicting no change", "least_change_taken_as_resolved": "17%"}}}, "atoms_in_the_cell": {"Al": 27, "N": 21, "O": 37, "Si": 14}, "density_g_per_cm3": 3.057, "youngs_modulus_gpa": 178.219, "mean_coordination": 4.195, "mean_bond_length_angstrom": 1.792, "formation_energy_ev_per_atom": -2.379, "static_dielectric_constant": 9.3, "refractive_index": 1.809, "tauc_gap_ev": 5.025, "bulk_modulus_gpa": 127.472, "shear_modulus_gpa": 70.332, "electronic_dielectric_constant": 3.203, "hse06_gap_between_levels_at_gamma_ev": 4.423, "failures": [], "structure_from_the_learned_potential": {"cubic_cell_side_angstrom": 10.299, "positions_angstrom": {"Al": [[5.263, 4.242, 7.766], [2.072, 5.174, 0.01], [5.251, 1.957, 5.334], [7.982, 2.734, 7.018], [8.418, 2.272, 10.223], [9.294, 7.713, 5.715], [9.22, 0.339, 4.898], [2.737, 7.75, 1.919], [3.174, 3.112, 2.214], [8.132, 8.146, 9.278], [8.126, 5.13, 8.609], [7.062, 5.304, 5.517], [5.821, 1.118, 8.343], [5.222, 8.66, 9.978], [6.463, 9.421, 5.702], [7.03, 1.381, 3.446], [0.719, 2.14, 1.198], [0.599, 3.963, 7.67], [3.818, 9.819, 7.624], [1.48, 9.089, 6.368], [3.13, 2.263, 7.067], [8.981, 3.468, 4.089], [1.968, 1.249, 4.429], [5.116, 8.622, 2.621], [4.221, 7.902, 5.131], [10.168, 7.805, 0.932], [2.843, 5.498, 7.118]], "N": [[0.022, 4.694, 3.927], [0.422, 7.681, 6.872], [6.709, 5.441, 7.363], [1.423, 5.456, 8.562], [8.612, 8.739, 0.58], [6.792, 0.152, 2.122], [7.867, 4.344, 2.821], [5.604, 5.248, 4.355], [9.505, 6.227, 1.805], [4.281, 1.686, 1.512], [0.786, 9.98, 4.817], [2.905, 4.309, 3.714], [9.154, 3.791, 7.995], [1.938, 1.567, 2.599], [3.491, 1.54, 5.434], [7.517, 4.936, 0.051], [1.114, 8.544, 2.05], [6.807, 2.472, 0.802], [3.811, 7.243, 3.364], [7.617, 1.582, 8.608], [1.815, 0.941, 0.131]], "O": [[10.257, 7.524, 4.153], [2.753, 6.439, 0.834], [8.43, 9.253, 7.979], [1.441, 4.664, 6.188], [9.213, 9.695, 3.075], [3.679, 3.918, 7.113], [5.62, 7.921, 1.159], [3.441, 6.265, 5.601], [5.266, 4.435, 1.758], [5.643, 10.076, 7.162], [7.943, 3.73, 5.498], [3.214, 8.896, 6.151], [9.035, 6.66, 8.662], [5.868, 2.715, 3.727], [8.378, 6.368, 4.884], [8.981, 1.179, 6.486], [5.719, 0.149, 9.968], [2.022, 3.661, 0.897], [8.26, 9.122, 5.424], [6.593, 0.811, 5.047], [0.902, 2.57, 4.917], [9.256, 1.084, 1.069], [5.15, 3.843, 9.437], [9.627, 3.468, 0.796], [10.062, 0.848, 8.871], [5.415, 9.001, 4.303], [0.709, 7.792, 9.702], [4.016, 1.277, 8.233], [3.899, 8.693, 8.919], [6.424, 7.7, 8.914], [5.982, 2.693, 6.912], [1.89, 10.208, 7.71], [3.582, 9.444, 1.778], [1.572, 2.443, 7.996], [5.738, 7.681, 6.286], [4.34, 6.091, 8.036], [8.733, 1.74, 3.842]], "Si": [[3.911, 5.657, 4.099], [2.912, 0.655, 1.423], [0.422, 6.934, 8.4], [8.76, 0.501, 7.997], [8.657, 4.802, 1.334], [6.188, 4.252, 3.123], [8.424, 10.024, 1.599], [9.539, 6.108, 3.519], [6.131, 3.969, 0.388], [5.727, 6.848, 7.687], [0.392, 8.992, 3.426], [1.427, 4.096, 4.622], [5.813, 1.129, 1.024], [1.37, 0.964, 8.844]]}}, "structure_relaxed_by_dft": {"cubic_cell_side_angstrom": 10.293, "positions_angstrom": {"Al": [[5.252, 4.245, 7.76], [2.076, 5.17, 0.011], [5.254, 1.946, 5.335], [7.976, 2.74, 7.005], [8.405, 2.249, 10.228], [9.29, 7.694, 5.715], [9.201, 0.335, 4.895], [2.742, 7.748, 1.924], [3.165, 3.111, 2.209], [8.128, 8.145, 9.278], [8.125, 5.134, 8.606], [7.057, 5.303, 5.511], [5.813, 1.13, 8.338], [5.221, 8.66, 9.968], [6.465, 9.413, 5.702], [7.034, 1.384, 3.443], [0.714, 2.139, 1.192], [0.596, 3.965, 7.661], [3.821, 9.822, 7.6], [1.484, 9.082, 6.364], [3.12, 2.263, 7.061], [8.989, 3.463, 4.09], [1.962, 1.253, 4.434], [5.121, 8.627, 2.621], [4.23, 7.891, 5.126], [10.176, 7.802, 0.933], [2.84, 5.498, 7.111]], "N": [[0.03, 4.694, 3.917], [0.432, 7.667, 6.863], [6.708, 5.444, 7.361], [1.423, 5.458, 8.564], [8.611, 8.724, 0.592], [6.775, 0.143, 2.125], [7.867, 4.333, 2.816], [5.604, 5.243, 4.348], [9.511, 6.219, 1.793], [4.267, 1.683, 1.52], [0.783, 9.978, 4.817], [2.906, 4.301, 3.709], [9.146, 3.805, 7.969], [1.918, 1.566, 2.598], [3.49, 1.525, 5.437], [7.509, 4.932, 0.049], [1.123, 8.554, 2.054], [6.796, 2.464, 0.806], [3.815, 7.24, 3.363], [7.608, 1.593, 8.604], [1.807, 0.936, 0.131]], "O": [[10.254, 7.521, 4.152], [2.748, 6.436, 0.84], [8.43, 9.255, 7.985], [1.444, 4.667, 6.187], [9.196, 9.684, 3.084], [3.671, 3.914, 7.109], [5.614, 7.922, 1.157], [3.455, 6.255, 5.6], [5.261, 4.422, 1.756], [5.642, 10.083, 7.154], [7.931, 3.725, 5.485], [3.216, 8.882, 6.143], [9.033, 6.665, 8.667], [5.863, 2.707, 3.729], [8.376, 6.357, 4.871], [8.969, 1.178, 6.479], [5.714, 0.152, 9.962], [2.012, 3.66, 0.892], [8.255, 9.104, 5.426], [6.603, 0.806, 5.044], [0.895, 2.569, 4.932], [9.244, 1.077, 1.078], [5.151, 3.831, 9.427], [9.618, 3.456, 0.781], [10.05, 0.872, 8.871], [5.418, 8.998, 4.302], [0.715, 7.813, 9.69], [4.012, 1.281, 8.229], [3.911, 8.686, 8.889], [6.424, 7.699, 8.912], [5.981, 2.694, 6.906], [1.887, 10.207, 7.699], [3.581, 9.443, 1.796], [1.568, 2.443, 7.99], [5.743, 7.681, 6.283], [4.337, 6.081, 8.034], [8.734, 1.738, 3.838]], "Si": [[3.914, 5.653, 4.089], [2.896, 0.653, 1.429], [0.428, 6.936, 8.397], [8.75, 0.512, 7.997], [8.653, 4.797, 1.329], [6.187, 4.24, 3.121], [8.41, 10.008, 1.606], [9.54, 6.105, 3.507], [6.129, 3.962, 0.388], [5.721, 6.849, 7.689], [0.389, 8.99, 3.428], [1.425, 4.097, 4.621], [5.794, 1.126, 1.032], [1.368, 0.967, 8.841]]}}, "run_times": ["melt and quench on the learned potential PET-MAD-S 1.6, 6 runs (99 to 101 atoms): 6,223 to 6,565 s each on 4 vCPUs (AMD EPYC).", "r²SCAN+rVV10 relaxation in VASP, 6 runs (99 to 101 atoms): 173 to 317 s each on 16 vCPUs (AMD EPYC, Intel Xeon).", "r²SCAN response to a field in VASP, 4 runs (99 atoms): 382 to 799 s each on 16 vCPUs (AMD EPYC, Intel Xeon).", "r²SCAN+rVV10 force constants in VASP, 4 runs (99 atoms): 399 to 641 s each on 16 vCPUs (AMD EPYC, Intel Xeon).", "r²SCAN+rVV10 elastic constants in VASP, 6 runs (99 to 101 atoms): 480 to 762 s each on 16 vCPUs (AMD EPYC, Intel Xeon).", "HSE06 levels in VASP, 4 runs (99 atoms): 69 to 104 s each on 16 vCPUs (Intel Xeon).", "r²SCAN optical spectrum in VASP, 4 runs (99 atoms): 337 to 701 s each on 16 vCPUs (AMD EPYC, Intel Xeon)."]}